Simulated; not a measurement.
{"formula": "RbSbSeS", "space_group": "P-1", "property": "relaxed structure and formation energy", "method": {"name": "r²SCAN+rVV10", "program": "dft"}, "notes": ["A learned potential took the relaxation's first steps, and DFT finished it. No distortion of lower symmetry was looked for, except any that an order of spins or orbitals brings, so the crystal may be unstable against one.", "The values with spin–orbit coupling rest on a further run, with no atom moved. All the others leave it out.", "The hull is built from a list of measured and predicted phases of these elements, in the same method. Most of those were relaxed by a learned potential and then loosely by DFT, which in a few left the potential's cell as it was.", "The formation energy is relative to bcc Rb, rhombohedral Sb, trigonal Se and orthorhombic S₈.", "Our list of phases has no other structure of this formula, so none was compared.", "The gap in r²SCAN+rVV10 is typically 20 to 30% too narrow, by our tests."], "values": {"formation_energy_eV_per_atom": -0.828, "energy_above_hull_meV_per_atom": 17, "cohesive_energy_eV_per_atom": 3.18, "band_gap_eV": 1.75, "gap_is_direct": false, "least_direct_gap_eV": 1.85, "density_g_per_cm3": 3.96, "volume_Å3_per_atom": 33.38, "magnetic_order": "none", "formation_energy_with_spin_orbit_eV_per_atom": -0.823, "band_gap_with_spin_orbit_eV": 1.72, "least_direct_gap_with_spin_orbit_eV": 1.8, "dimensions_of_bonding": 3, "is_polar": false, "nearest_neighbours_Å": {"Sb–S": 2.43, "Sb–Se": 2.58, "Rb–S": 3.31}, "neighbours": {"Rb": "3 S (1 at 3.31, 1 at 3.32 and 1 at 3.35 Å) and 3 Se (2 at 3.43 and 1 at 3.49 Å)", "Sb": "2 S at 2.43 and 2.78 Å and 2 Se at 2.58 and 2.87 Å [SbS₂Se₂, all to one side, with angles of 85 to 174°]", "Se": "2 Sb at 2.58 and 2.87 Å (93° apart) and 3 Rb (2 at 3.43 and 1 at 3.49 Å)", "S": "2 Sb at 2.43 and 2.78 Å (95° apart) and 3 Rb (1 at 3.31, 1 at 3.32 and 1 at 3.35 Å)"}, "shortest_distances_of_other_pairs_Å": {"Sb–Sb": 3.85}, "lowest_mixture_of_other_formulas": [{"formula": "RbSbS2", "space_group": "P-1", "share_of_atoms": 0.5, "formation_energy_eV_per_atom": -0.873, "structure_is_from": "the Materials Project"}, {"formula": "RbSbSe2", "space_group": "P-1", "share_of_atoms": 0.5, "formation_energy_eV_per_atom": -0.819, "structure_is_from": "the Materials Project"}], "energy_above_that_mixture_meV_per_atom": 17}, "structure": {"cell": {"a": 6.501, "b": 6.821, "c": 7.033, "alpha": 113.93, "beta": 106.69, "gamma": 93.77}, "sites": [["Rb", "2i", 0.1568, 0.3606, 0.2485], ["Sb", "2i", 0.4187, 0.0926, 0.7688], ["Se", "2i", 0.2109, 0.8839, 0.2957], ["S", "2i", 0.3582, 0.7423, 0.7781]], "relaxed_in": "r²SCAN+rVV10", "before_relaxation": {"source": "a calculated one from the Open Quantum Materials Database", "space_group": "P-1", "cell": {"a": 6.693, "b": 7.036, "c": 7.137, "alpha": 111.13, "beta": 109.09, "gamma": 95.08}, "sites": [["Rb", "2i", 0.1545, 0.3541, 0.2643], ["Sb", "2i", 0.4163, 0.0791, 0.7586], ["Se", "2i", 0.2133, 0.8671, 0.284], ["S", "2i", 0.3738, 0.7423, 0.7877]]}}, "notes_on_the_results": {"notes": ["Through its 2 Se and 2 S, Sb shares edges with 2 Sb. That count leaves out Rb.", "No moments survive from a start with parallel spins.", "The band gap is indirect, from the zone-boundary point k = (0.5, −0.5, 0) to a point near k = (0.46, −0.54, 0.33). The least direct gap lies at a point near k = (0.47, −0.53, 0.19). Here k is in the reciprocal axes of the conventional cell."], "on_the_method": {"known_error": "On compounds with a large volume per atom in our tests, it missed measured formation enthalpies by 0.06 eV per atom and volumes by 1.7% on average. Its competing phases and elements may have used any of our builds. Put on one zero, their energies agreed within 0.13 meV per atom in nine of ten, but about one magnetic run in fifty ended in another state."}}, "run_times": {"relaxation_and_ground_state": ["The learned potential PET-MAD, first guess at the structure, which DFT may not use (8 atoms): 11 s on 4 vCPUs (AMD EPYC).", "r²SCAN+rVV10 single point, 2 runs (8 atoms): 12 s (3×3×3 k-mesh) and 17 s (36 k-points, spin-polarised) on 4 vCPUs (Intel Xeon).", "r²SCAN+rVV10 single point (8 atoms, 150 k-points): 10 s on 16 vCPUs (AMD EPYC).", "r²SCAN+rVV10 relaxation (8 atoms, 36 k-points, 11 steps): 16 s on 16 vCPUs (AMD EPYC).", "r²SCAN+rVV10 single point with band energies, 2 runs (8 atoms, 36 k-points): 7 s (bands at 73 k-points) and 8 s (bands at 155 k-points) on 16 vCPUs (AMD EPYC).", "r²SCAN+rVV10 single point with band energies, 2 runs (8 atoms, 36 k-points): 18 s (bands at 15 k-points) and 28 s (bands at 45 k-points) on 4 vCPUs (Intel Xeon).", "r²SCAN+rVV10+SOC single point with band energies (8 atoms, 3×3×3 k-mesh, bands at 15 k-points): 6 s on 16 vCPUs (AMD EPYC).", "Together these used 18 vCPU-minutes."]}}